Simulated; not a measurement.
{"material": "amorphous WO₃", "defect": "Nb in place of W", "method": "These results are calculated by density functional theory, in the hybrid HSE06 unless a key names another functional. The film is modelled by 6 periodic cells, with no surface, which were chosen from 7 for a low energy and a wide gap. First the learned potential PET-MAD-S 1.6 quenched them from the melt at about 70 K/ps, with springs to keep hot anions from pairing. r²SCAN then aged each by keeping whichever of over 100 local disturbances lowered it, and r²SCAN+rVV10 relaxed it to zero stress. Plain r²SCAN then relaxed its atoms once more. Each site is a random W atom of a cell. The film only relaxes about the defect, and isn't melted or annealed with it, so an impurity that was there during growth may be bonded otherwise. Our plane-wave PAW DFT code relaxed each charge at fixed volume and spin, first in r²SCAN (500 eV) from distorted starts and from the neighbouring charges' structures, and then in HSE06 (450 eV) from the best of those, at Γ. Spin–orbit coupling and zero-point motion are left out. Charged cells have Kumagai and Oba's correction, and vertical levels that of Gake et al., both in our own code, with the film's dielectric constants from perturbation theory in r²SCAN, at Γ in one to three of its cells.", "known_error": "In our tests, mostly on vacancies, H and main-group guests in oxides and nitrides, a site's thermodynamic level in HSE06 moved by 0.05 eV in VASP at the same structures (root mean square), by 0.2 in a cell four times as large, and by 0.2 with 60% more starts, which moved a mean of six sites by 0.1. Most hardly moved, and a few by 1 eV or more. Those starts moved HSE06's vertical levels by 0.4 eV, and formation energies in both HSE06 and r²SCAN by 0.2, apart from two sites in Si₃N₄. Where we compared them, HSE06's gaps of such cells lay from about 1.5 eV under measured ones (SiO₂ and AlN) to about 1 over (Nb₂O₅), so whether a level near an edge is in a real film's gap isn't settled.", "check_against_measurements": "In HSE06, eleven vertical levels in amorphous oxides were 0.9 eV from measured absorption, photoemission and detrapping energies (root mean square), which misses our bar of 0.6, though an absorption also has the attraction that these leave out. The error in a change was 1.2 eV, against 2.1 for predicting none. HSE06's thermodynamic levels in two silicate glasses failed against redox potentials in melts: under 80% of pairs were in order, and changes were worse than predicting none. A melt compensates each charge and these cells don't, and the errors follow the defect's charge, by about 1 eV for each unit.", "definitions": "A level is the Fermi level at which two relaxed charges are equal in energy, whatever barrier lies between them. A vertical level keeps the atoms of its first charge, and has no attraction between electron and hole. Each method's edges are its own highest filled and lowest empty levels of the same cell with nothing added. They can be tail states, and they and the film's own traps can lie on the miscoordinated atoms that a fast quench leaves. U is the level at which a charge gains an electron less that at which it loses one. It is given only at sites where every carrier is on or beside the defect, and the spin on the Nb changes in both steps with no bond between anions made or broken, so its mean needn't be the difference of the mean levels. A carrier counts as spread if under about half of it lies in a sphere of 15 atoms' volume. So small a cell can't hold a shallow, hydrogen-like state. A state with no unpaired electron is spin-restricted. Each method has its own state of each charge, which is the lowest that it found, except that one with a spread carrier has to be 0.7 eV lower to count, and one with a carrier trapped elsewhere 0.5 eV. Charges that weren't tried can be lower, as the film itself can trap further carriers. A bond is any contact within 0.45 Å of the covalent radii's sum that no third atom bridges at over 80°. Formation energies have the Fermi level at the method's own valence edge, and exchange atoms with bcc Nb and bcc W. They leave out what the glass itself gained, where undoing the defect shows a gain. If the Nb held all the change, its formal valence would be the charge plus 6. An atom's spin or share is that in its Voronoi cell.", "charges_tried": ["0", "−1", "−2", "−3"], "site": "4 of 6", "place_angstrom": [1.84, 7.11, 8.4], "bonds_of_the_W_that_was_there_in_r2scan": "O at 1.68, O at 1.83, O at 1.91, O at 1.91, O at 2.16, O at 2.35 Å", "the_host_cells_atoms_by_number_of_bonds_in_r2scan": {"O": {"1": 19, "2": 57, "3": 5}, "W": {"4": 2, "5": 10, "6": 15}}, "structure_before_relaxing_made_from_the_r2scan_host": {"lattice_angstrom": [[11.431, 1.325, -2.055], [1.124, 13.928, 0.415], [-1.978, 0.511, 13.514]], "positions_angstrom": {"O1": [3.2, 6.25, 3.5], "O2": [7.05, 8.84, 0.23], "O3": [9.49, 2.51, 4.41], "O4": [0.54, 2.2, 6.27], "O5": [6.34, 2.39, -1.17], "O6": [10.69, 13.88, 4.27], "O7": [8.64, 14.05, 0.04], "O8": [5.62, 5.25, 11.25], "O9": [0.98, 9.41, 4.62], "O10": [8.27, 1.35, 2.01], "O11": [3.56, 6.27, 8.43], "O12": [8.55, 11.13, 5.32], "O13": [7.26, 13.14, 9.06], "O14": [10.4, 10.38, 7.37], "O15": [6.37, 2.67, 10.23], "O16": [5.33, 1.61, 7.97], "O17": [4.33, 9.61, 0.04], "O18": [4.48, 1.86, 2.09], "O19": [3.82, 9.11, 11.07], "O20": [3.67, 11.25, 3.36], "O21": [5.76, 5.22, 2.84], "O22": [-1.03, 11.6, 11.12], "O23": [11.24, 13.14, 6.63], "O24": [1.69, 2.3, 2.77], "O25": [0.17, 7.89, 0.88], "O26": [0.58, 6.69, 4.61], "O27": [1.44, 10.35, 10.63], "O28": [2.45, 7.39, 6.14], "O29": [1.41, 13.64, 7.34], "O30": [6.01, 12.01, 4.44], "O31": [4.66, 12.46, 0.79], "O32": [6.53, 11.62, 7.15], "O33": [4.87, 10.56, 9.06], "O34": [4.22, 13.76, 3.25], "O35": [3.7, 3.9, 9.62], "O36": [6.01, 10.63, 2.2], "O37": [5.68, 4.47, 7.84], "O38": [2.9, 1.15, 5.2], "O39": [2.17, 9.23, 2.4], "O40": [11.5, 11.4, 4.9], "O41": [1.48, 4.35, 5.12], "O42": [3.83, 5.21, 6.0], "O43": [-1.5, 8.32, 5.34], "O44": [10.07, 16.51, 0.05], "O45": [10.23, 1.67, 7.07], "O46": [4.93, 12.65, 12.96], "O47": [3.14, -0.08, 7.71], "O48": [6.78, 2.59, 3.75], "O49": [1.82, 11.63, 5.4], "O50": [3.94, 4.29, 1.57], "O51": [3.28, 2.9, 7.21], "O52": [2.55, 8.77, 8.72], "O53": [7.66, 11.94, 13.48], "O54": [3.45, 11.89, 10.87], "O55": [3.1, 14.53, 11.92], "O56": [1.32, 12.4, 12.23], "O57": [5.68, 14.54, 10.8], "O58": [2.41, 15.31, 9.29], "O59": [2.36, 11.25, 8.11], "O60": [0.99, 11.76, 2.71], "O61": [1.59, 10.38, 0.25], "O62": [7.95, 1.19, 8.62], "O63": [6.45, 11.77, 10.97], "O64": [7.92, 1.33, 5.91], "O65": [0.25, 7.52, 7.42], "O66": [6.55, 3.11, 1.23], "O67": [6.94, -0.07, 11.0], "O68": [8.9, 12.85, 7.01], "O69": [6.73, 13.31, 2.24], "O70": [5.19, 7.74, 2.18], "O71": [1.44, 5.14, 7.63], "O72": [2.03, 8.49, -1.16], "O73": [3.29, 6.58, 13.56], "O74": [4.15, 3.15, 4.1], "O75": [2.82, 6.93, 0.98], "O76": [1.2, 6.7, 9.9], "O77": [-1.05, 4.84, 6.06], "O78": [6.34, 14.09, 6.29], "O79": [-0.59, 3.18, 8.2], "O80": [7.76, 10.2, 9.12], "O81": [8.13, 13.72, 4.56], "W82": [-0.1, 1.39, 7.91], "W83": [6.54, 11.37, 9.06], "W84": [9.46, 15.22, 4.28], "W85": [5.48, 3.41, 2.76], "W86": [1.13, 11.89, 7.05], "W87": [3.16, 12.92, 12.4], "W88": [1.75, 8.44, 0.72], "W89": [5.01, 3.72, 10.87], "W90": [3.12, 1.65, 3.37], "W91": [6.05, 0.86, 9.54], "W92": [7.59, 1.82, 0.3], "W93": [2.4, 5.95, 5.01], "W94": [10.13, 11.55, 6.18], "W95": [0.28, 10.89, 12.04], "W96": [0.15, 8.14, 5.63], "W97": [5.65, 9.17, 1.14], "W98": [6.77, 12.91, 12.43], "W99": [3.19, 10.18, 9.94], "W100": [3.9, 1.12, 6.79], "W101": [1.99, 10.71, 3.57], "W102": [5.31, 12.41, 2.5], "W103": [9.91, 14.45, 7.63], "W104": [0.3, 4.03, 6.68], "W105": [4.0, 4.58, 7.75], "W106": [4.41, 6.02, 1.5], "W107": [7.2, 12.54, 5.62], "Nb108": [1.84, 7.11, 8.4]}}, "gap_in_hse06_ev": 3.85, "gap_in_r2scan_ev": 2.79, "levels": [{"charges": "0/−1", "above_valence_edge_in_hse06_ev": 1.04, "below_conduction_edge_in_hse06_ev": 2.81, "above_valence_edge_in_r2scan_ev": 0.33, "notes_on_hse06": ["Here the spin changes on the atoms beside the Nb, and hardly on the Nb itself."]}, {"charges": "−1/−2", "above_valence_edge_in_hse06_ev": 3.58, "below_conduction_edge_in_hse06_ev": 0.27, "above_valence_edge_in_r2scan_ev": 2.81, "notes_on_hse06": ["Here a carrier lies mainly on the film's atoms beyond the defect's first neighbours at charge −2, in a trap that the film has anyway or that the defect made."]}, {"charges": "−2/−3", "above_valence_edge_in_hse06_ev": 3.73, "below_conduction_edge_in_hse06_ev": 0.12, "above_valence_edge_in_r2scan_ev": 3.08, "notes_on_hse06": ["Here a carrier lies mainly on the film's atoms beyond the defect's first neighbours at charge −2 and −3, in a trap that the film has anyway or that the defect made."]}], "vertical_levels": [{"from_charge": "0", "to_charge": "−1", "above_valence_edge_in_hse06_ev": 3.08, "below_conduction_edge_in_hse06_ev": 0.78}], "states_in_hse06": [{"charge": "0", "unpaired_electrons": 1, "carriers": "on or beside the defect", "lowest_of_the_charges_tried_at_fermi_levels": "below 1.04 eV", "formation_energy_in_r2scan_ev": 0.37, "bonds_of_the_added_Nb": "O at 1.67, O at 1.95, O at 1.99, O at 2.00, O at 2.16, O at 2.65 Å", "atoms_with_most_spin": [{"atom": "O28", "spin": 0.79, "from_the_added_atom_angstrom": 2.6, "bonds": "W at 1.94, Nb at 2.65 Å"}, {"atom": "O26", "spin": 0.22, "from_the_added_atom_angstrom": 3.8, "bonds": "W at 1.88, W at 1.95 Å"}], "other_minima": [{"uncorrected_energy_over_this_in_hse06_ev": 0.12, "unpaired_electrons": 1}, {"uncorrected_energy_over_this_in_hse06_ev": 0.42, "unpaired_electrons": 1}], "unpaired_electrons_tried_in_either_method": [1], "starts": {"HSE06": 3, "r²SCAN": 10}, "largest_force_ev_per_angstrom": 0.037, "relaxed_positions_of_atoms_that_moved_over_0.15_angstrom": {"O1": [3.08, 6.0, 3.38], "O5": [6.5, 2.47, -1.19], "O8": [5.85, 5.26, 11.18], "O9": [0.84, 9.52, 4.56], "O17": [4.34, 9.51, 0.19], "O26": [0.73, 6.85, 4.8], "O28": [2.53, 7.4, 6.0], "O35": [3.92, 3.9, 9.56], "O36": [6.0, 10.55, 2.33], "O37": [5.79, 4.64, 7.71], "O41": [1.35, 4.3, 5.02], "O47": [3.08, 0.07, 7.73], "O58": [2.32, 15.45, 9.28], "O71": [1.24, 5.19, 7.49], "O76": [1.08, 6.61, 9.98], "O77": [-1.19, 4.81, 5.91], "O79": [-0.74, 3.2, 8.1], "W89": [5.19, 3.75, 10.84], "W93": [2.37, 5.8, 4.92], "W96": [0.01, 8.34, 5.68], "W97": [5.67, 9.1, 1.27], "W104": [0.14, 4.05, 6.61], "Nb108": [1.72, 7.04, 8.5]}}, {"charge": "−1", "unpaired_electrons": 0, "lowest_of_the_charges_tried_at_fermi_levels": "above 1.04 eV and below 3.58 eV", "formation_energy_in_r2scan_ev": 0.7, "correction_included_in_hse06_ev": 0.05, "bonds_of_the_added_Nb": "O at 1.68, O at 1.97, O at 1.99, O at 2.01, O at 2.15, O at 2.52 Å", "unpaired_electrons_tried_in_either_method": [0], "starts": {"HSE06": 1, "r²SCAN": 8}, "largest_force_ev_per_angstrom": 0.024, "relaxed_positions_of_atoms_that_moved_over_0.15_angstrom": {"O2": [7.13, 8.79, 0.37], "O8": [5.79, 5.26, 11.15], "O17": [4.42, 9.55, 0.13], "O35": [3.85, 3.89, 9.57], "O37": [5.74, 4.62, 7.72], "O43": [-1.51, 8.39, 5.19], "O65": [0.14, 7.59, 7.3], "O71": [1.23, 5.13, 7.62], "O79": [-0.74, 3.17, 8.14]}}, {"charge": "−2", "unpaired_electrons": 1, "carriers": "some trapped elsewhere in the film", "lowest_of_the_charges_tried_at_fermi_levels": "above 3.58 eV and below 3.73 eV", "formation_energy_in_r2scan_ev": 3.51, "correction_included_in_hse06_ev": 0.06, "bonds_of_the_added_Nb": "O at 1.68, O at 1.98, O at 1.99, O at 2.01, O at 2.13, O at 2.46 Å", "atoms_with_most_spin": [{"atom": "W100", "spin": 0.46, "from_the_added_atom_angstrom": 6.5, "bonds": "O at 1.68, O at 1.89, O at 1.92, O at 1.95, O at 1.95 Å"}, {"atom": "W107", "spin": 0.12, "from_the_added_atom_angstrom": 7.2, "bonds": "O at 1.78, O at 1.83, O at 1.83, O at 1.91, O at 2.05, O at 2.16 Å"}], "unpaired_electrons_tried_in_either_method": [1], "starts": {"HSE06": 3, "r²SCAN": 8}, "largest_force_ev_per_angstrom": 0.042, "relaxed_positions_of_atoms_that_moved_over_0.15_angstrom": {"O2": [7.82, 8.47, 1.12], "O5": [6.43, 2.51, -1.2], "O8": [5.85, 5.3, 11.17], "O11": [3.37, 6.14, 8.38], "O12": [8.62, 11.08, 5.46], "O14": [10.52, 10.53, 7.51], "O17": [5.57, 9.74, 0.0], "O19": [3.8, 8.82, 11.03], "O20": [3.73, 11.0, 3.49], "O22": [-0.78, 11.81, 11.03], "O24": [1.58, 1.97, 2.79], "O25": [0.12, 7.56, 0.78], "O26": [0.42, 6.74, 4.54], "O28": [2.28, 7.43, 6.03], "O30": [6.04, 11.9, 4.67], "O31": [4.83, 12.05, 1.08], "O32": [6.64, 11.55, 7.34], "O33": [4.95, 10.48, 9.2], "O34": [4.35, 13.59, 3.36], "O35": [3.94, 3.91, 9.57], "O36": [6.31, 10.42, 2.6], "O37": [5.71, 4.62, 7.6], "O39": [2.0, 9.3, 2.24], "O41": [1.28, 4.39, 5.02], "O42": [3.66, 5.22, 5.92], "O43": [-1.58, 8.49, 5.2], "O44": [10.07, 16.63, 0.2], "O46": [5.13, 12.6, 13.06], "O47": [3.01, -0.03, 7.8], "O53": [7.87, 12.1, 13.56], "O54": [3.48, 11.57, 11.06], "O55": [2.9, 13.97, 12.23], "O56": [1.43, 11.71, 12.72], "O58": [2.32, 15.51, 9.26], "O60": [1.2, 11.91, 2.67], "O61": [1.08, 10.03, -0.09], "O63": [6.57, 11.77, 11.09], "O65": [0.02, 7.67, 7.31], "O69": [6.85, 13.14, 2.41], "O71": [1.03, 5.22, 7.49], "O72": [2.39, 8.33, -1.07], "O74": [4.01, 3.11, 4.05], "O76": [0.98, 6.74, 9.89], "O77": [-1.34, 4.73, 5.84], "O78": [6.28, 13.99, 6.41], "O79": [-0.79, 3.19, 8.05], "O80": [7.82, 10.15, 9.31], "W83": [6.61, 11.31, 9.23], "W87": [3.33, 12.41, 12.69], "W88": [1.61, 8.33, 0.69], "W89": [5.17, 3.78, 10.85], "W90": [3.08, 1.49, 3.4], "W93": [2.25, 5.98, 4.95], "W95": [0.26, 10.67, 11.93], "W96": [0.04, 8.21, 5.54], "W97": [6.26, 9.02, 1.45], "W98": [6.93, 13.0, 12.51], "W99": [3.24, 9.94, 9.93], "W102": [5.49, 12.22, 2.77], "W104": [0.06, 4.06, 6.5], "W107": [7.23, 12.55, 5.82], "Nb108": [1.61, 7.07, 8.37]}}, {"charge": "−3", "unpaired_electrons": 2, "carriers": "some trapped elsewhere in the film", "lowest_of_the_charges_tried_at_fermi_levels": "above 3.73 eV", "formation_energy_in_r2scan_ev": 6.59, "correction_included_in_hse06_ev": 0.07, "bonds_of_the_added_Nb": "O at 1.68, O at 1.94, O at 1.99, O at 2.02, O at 2.17, O at 2.43 Å", "atoms_with_most_spin": [{"atom": "W100", "spin": 0.45, "from_the_added_atom_angstrom": 6.6, "bonds": "O at 1.68, O at 1.89, O at 1.93, O at 1.94, O at 1.95 Å"}, {"atom": "W83", "spin": 0.44, "from_the_added_atom_angstrom": 6.6, "bonds": "O at 1.68, O at 1.90, O at 1.94, O at 1.95, O at 1.96 Å"}, {"atom": "W107", "spin": 0.19, "from_the_added_atom_angstrom": 7.1, "bonds": "O at 1.80, O at 1.82, O at 1.85, O at 1.87, O at 2.06, O at 2.16 Å"}, {"atom": "W99", "spin": 0.13, "from_the_added_atom_angstrom": 3.6, "bonds": "O at 1.67, O at 1.88, O at 1.88, O at 1.97, O at 1.98, O at 2.56 Å"}], "other_minima": [{"uncorrected_energy_over_this_in_hse06_ev": 0.2, "unpaired_electrons": 0}], "unpaired_electrons_tried_in_either_method": [0, 2], "starts": {"HSE06": 4, "r²SCAN": 12}, "largest_force_ev_per_angstrom": 0.04, "relaxed_positions_of_atoms_that_moved_over_0.15_angstrom": {"O1": [3.0, 6.27, 3.45], "O2": [7.82, 8.34, 1.23], "O4": [0.41, 2.25, 6.14], "O5": [6.44, 2.59, -1.22], "O8": [5.9, 5.33, 11.1], "O10": [8.09, 1.37, 2.03], "O11": [3.33, 6.13, 8.32], "O12": [8.66, 11.08, 5.44], "O14": [10.55, 10.56, 7.52], "O17": [5.65, 9.68, 0.01], "O19": [3.83, 8.7, 10.96], "O20": [3.73, 10.95, 3.48], "O21": [5.61, 5.17, 2.89], "O22": [-0.71, 11.84, 11.0], "O23": [11.24, 13.23, 6.49], "O24": [1.55, 1.91, 2.81], "O25": [0.09, 7.51, 0.8], "O26": [0.35, 6.76, 4.52], "O27": [1.47, 10.21, 10.5], "O28": [2.22, 7.43, 6.0], "O30": [6.04, 11.87, 4.67], "O31": [4.83, 11.98, 1.1], "O32": [6.69, 11.49, 7.3], "O33": [4.97, 10.45, 9.21], "O34": [4.36, 13.56, 3.36], "O35": [3.95, 3.94, 9.53], "O36": [6.34, 10.39, 2.63], "O37": [5.69, 4.66, 7.53], "O39": [1.96, 9.32, 2.17], "O41": [1.19, 4.39, 4.95], "O42": [3.59, 5.21, 5.88], "O43": [-1.6, 8.56, 5.16], "O44": [10.07, 16.64, 0.23], "O46": [5.09, 12.62, 13.05], "O47": [3.01, -0.02, 7.83], "O48": [6.62, 2.57, 3.77], "O53": [7.84, 12.13, 13.59], "O54": [3.5, 11.46, 11.1], "O55": [2.78, 13.83, 12.22], "O56": [1.42, 11.51, 12.78], "O58": [2.27, 15.55, 9.18], "O59": [2.42, 11.33, 7.99], "O60": [1.23, 11.94, 2.63], "O61": [0.98, 9.93, -0.22], "O63": [6.62, 11.78, 11.13], "O65": [-0.04, 7.71, 7.29], "O66": [6.4, 3.11, 1.23], "O67": [7.02, 0.06, 11.06], "O69": [6.85, 13.11, 2.39], "O71": [0.96, 5.25, 7.41], "O72": [2.37, 8.26, -1.12], "O74": [3.96, 3.11, 4.03], "O76": [0.97, 6.73, 9.84], "O77": [-1.42, 4.75, 5.79], "O78": [6.28, 13.94, 6.44], "O79": [-0.86, 3.2, 7.99], "O80": [7.87, 10.08, 9.37], "W82": [-0.2, 1.47, 7.78], "W83": [6.69, 11.26, 9.25], "W85": [5.34, 3.36, 2.79], "W87": [3.31, 12.32, 12.72], "W88": [1.54, 8.34, 0.65], "W89": [5.19, 3.82, 10.81], "W90": [3.07, 1.47, 3.41], "W93": [2.18, 5.97, 4.93], "W95": [0.28, 10.58, 11.84], "W96": [0.01, 8.24, 5.52], "W97": [6.26, 8.97, 1.5], "W98": [6.89, 12.99, 12.5], "W99": [3.32, 9.9, 9.91], "W102": [5.51, 12.19, 2.79], "W104": [-0.02, 4.08, 6.45], "W107": [7.23, 12.51, 5.85], "Nb108": [1.6, 7.11, 8.32]}}]}